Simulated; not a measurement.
{"formula": "GdFeO3", "space_group": "Pnma", "property": "how the gap and the moments change with volume and pressure", "method": {"name": "a calculation under pressure, starting from the crystal as relaxed in vdW-DF3-opt2", "program": "VASP 6.6.1", "run_in": "vdW-DF3-opt2", "as_run": ["VASP calculated the response to pressure, in vdW-DF3-opt2."], "in_general": "The crystal is held at 2% less and more volume, or 1% if its gap is narrow, with its shape and atoms relaxed, in the ground state's own method and magnetic order. The gap is that method's own, and not a hybrid's. No slope counts where the two sides differ widely, as when another band edge or spin state takes over. Our DFT code, VASP or ABINIT gives each cell's forces, stress, moments and levels. Our own scripts choose the cells, relax their atoms outside our DFT code, correct VASP's stress for its cutoff and take differences."}, "notes": ["These calculations were built for searches that have targets. A number that is said to meet or count for no target, or not to be judged, is one that we don't rely on."], "caution": "Some of these results are doubtful; see the notes after them.", "structure": {"cell": {"a": 5.645, "b": 7.616, "c": 5.307}, "sites": [["Gd", "4c", 0.0689, 0.25, 0.4818], ["Fe", "4a", 0, 0, 0], ["O", "4c", 0.4661, 0.25, 0.604], ["O", "8d", 0.1965, 0.5535, 0.6944]], "relaxed_in": "vdW-DF3-opt2", "starting_structure": "a measured one from the Crystallography Open Database"}, "values": {"gap's_slope_with_the_logarithm_of_the_volume_in_eV": null, "gap's_slope_with_pressure_in_meV_per_GPa": null, "least_direct_gap's_slope_with_the_logarithm_of_the_volume_in_eV": null, "growth_of_the_moments_for_1%_more_volume_in_%": 0.16, "bulk_modulus_under_hydrostatic_pressure_in_GPa": 176}, "notes_on_the_results": {"notes": ["VASP calculated the response to pressure, in vdW-DF3-opt2.", "Under pressure: with 2% less and more volume (steps of 0.02 in ln V), and the shape and atoms relaxed, in the same magnetic order, the pressure changes by +3.66 and −3.37 GPa, which is a bulk modulus of 176 GPa. Each 1% of volume changes a by 0.29%, b by 0.36% and c by 0.35%.", "The vdW-DF3-opt2 gap changes by −62 meV when squeezed and by +51 meV when stretched. Those make no single slope. The squeezed side alone gives a dE/d ln V of 3.12 eV and the stretched side 2.55, and neither counts for a target.", "The least direct gap changes by −62 meV when squeezed and by +51 meV when stretched. Those make no single slope. The squeezed side alone gives a dE/d ln V of 3.12 eV and the stretched side 2.55, and neither counts for a target.", "The integral of the spin density's size, which is 2.18 μB per atom, changes by −0.35% when squeezed and by +0.31% when stretched, so d ln m/d ln V is 0.16."]}, "run_times": {"this_calculation": ["The learned potential PET-OMat, finite-difference Hessian to precondition DFT's relaxation, 8 runs (20 atoms): 6 to 11 s each on 4 vCPUs, summing to 66 s.", "VASP, vdW-DF3-opt2 relaxation in a fixed cell, 8 runs (20 atoms, 180 k-points, spin-polarised): from 11 min (2 steps) to 21 min (3 steps) on 32 vCPUs, summing to 2.1 h.", "VASP, vdW-DF3-opt2 single point with band energies, 3 runs (20 atoms, 180 k-points, spin-polarised): from 12 min (bands at 76 k-points) to 38 min (bands at 80 k-points) on 32 vCPUs, summing to 77 min.", "Together these used 109 vCPU-hours."]}}